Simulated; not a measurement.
{"series": "Binding of Cl⁻, to give Ce(III) with n × chloride, at a net charge of +3 − n", "what_changes": "the number of ligands, n", "about": "These values are gathered from the members' own records, and the series may have further members that aren't given here. A pair of members is compared in the methods that have both. The methods disagree on it if two put it in opposite orders, each by more than any stated margin, and it's otherwise too close to tell if one is within that margin. Signs are counted likewise. A percentage is null where the mean size is within the margin. Agreement between methods doesn't show that they're right.", "quantities": [{"quantity": "log₁₀ K of binding, with no outer waters", "methods_and_checks": ["Single points in def2-TZVPD and SMD water, with any CCSD(T) in a local approximation (DLPNO) and near its basis limit, on B3LYP-D4's structures and vibrations of the lowest forms that a learned potential proposed, at 25 °C. Each species' form was chosen by ωB97M-V, allowing for outer waters, and so needn't be its lowest without them, or in another method. Against 553 binding constants that were measured, or follow from measured constants, ωB97M-V's values with no outer waters were 9.3 powers of ten off on average (185% of their mean size), with a mean error of +9.3. The other methods' average misses were: PBE0-D3(BJ) 10.0, r²SCAN-D4 10.1, LC-ωPBE-D3(BJ) 10.4, CCSD(T) 9.1 (on 188). Between like-charged cases that differ only in the ion or the ligand, the 2741 changes were off by 121% of their measured mean size, and 93% of the 1754 of a power of ten or more had the right sign. Within one oxidation state, the 2708 changes were off by 120% of their measured mean size, and 93% of the 1736 of a power of ten or more had the right sign. The check of ωB97M-V, whose marks were 2 powers of ten, 50% and 85%, was missed."], "members": [{"member": "n = 1", "note": "[Ce(H₂O)₈]³⁺ + Cl⁻ ⇌ [CeCl(H₂O)₇]²⁺ + H₂O.", "ωB97M-V": 5.7, "PBE0-D3(BJ)": 6.2, "r²SCAN-D4": 6.7, "LC-ωPBE-D3(BJ)": 6.0}, {"member": "n = 2", "note": "[CeCl(H₂O)₇]²⁺ + Cl⁻ ⇌ [CeCl₂(H₂O)₇]⁺.", "ωB97M-V": 4.1, "PBE0-D3(BJ)": 4.0, "r²SCAN-D4": 4.8, "LC-ωPBE-D3(BJ)": 3.3}], "agreement": {"margin": 0.5, "all methods": {"on_each_member's_sign": {"agree": 2, "disagree": 0}, "on_each_pair's_order": {"agree": 1, "disagree": 0}}, "PBE0-D3(BJ) against ωB97M-V": {"on_each_member's_sign": {"agree": 2, "disagree": 0}, "on_each_pair's_order": {"agree": 1, "disagree": 0}, "mean_difference": 0.2, "mean_absolute_difference_as_percent_of_the_mean_size": 6.1, "mean_absolute_difference_in_changes_between_members_as_percent_of_their_mean_size": 37.5}, "r²SCAN-D4 against ωB97M-V": {"on_each_member's_sign": {"agree": 2, "disagree": 0}, "on_each_pair's_order": {"agree": 1, "disagree": 0}, "mean_difference": 0.85, "mean_absolute_difference_as_percent_of_the_mean_size": 17.3, "mean_absolute_difference_in_changes_between_members_as_percent_of_their_mean_size": 18.7}, "LC-ωPBE-D3(BJ) against ωB97M-V": {"on_each_member's_sign": {"agree": 2, "disagree": 0}, "on_each_pair's_order": {"agree": 1, "disagree": 0}, "mean_difference": -0.25, "mean_absolute_difference_as_percent_of_the_mean_size": 11.2, "mean_absolute_difference_in_changes_between_members_as_percent_of_their_mean_size": 68.7}}}, {"quantity": "the product's shortest bond from the centre to that ligand, in Å", "methods_and_checks": ["B3LYP-D4 in C-PCM water, with no outer waters. Each species' form was chosen by ωB97M-V, allowing for outer waters, and so needn't be its lowest without them, or in another method."], "members": [{"member": "n = 1", "note": "In [CeCl(H₂O)₇]²⁺.", "B3LYP-D4": 2.807}, {"member": "n = 2", "note": "In [CeCl₂(H₂O)₇]⁺.", "B3LYP-D4": 2.917}]}]}